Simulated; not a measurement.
{"formula": "YInTe3", "space_group": "Ama2", "property": "lattice thermal conductivity", "of": {"temperature_K": 300}, "method": {"name": "harmonic phonons by finite displacements in r²SCAN+rVV10", "program": "Our DFT code for the forces and phonopy 4.13 for the interpolation, with our own scripts for the force constants and sums", "known_error": "In our tests of r²SCAN, 11 of 136 crystals with a measured structure had an imaginary mode, and in 7 crystals whose lowest mode was at 20i to 73i cm⁻¹, VASP's lay within 9 cm⁻¹ of it."}, "notes": ["Wavevectors q are in the reciprocal axes of the conventional cell. After ≡ comes the shortest equivalent one.", "The values leave out spin–orbit coupling.", "The remaining notes are on the crystal's structure and ground state.", "Without spin–orbit coupling, a narrow gap in r²SCAN+rVV10 of a compound of Sb, Te, Hg or Tl can be too wide as well as too narrow.", "With spin–orbit coupling a gap in r²SCAN+rVV10 is usually too narrow, so it needn't be nearer the real one than the gap without."], "values": {"conductivity_W_per_m_K": null}, "structure": {"cell": {"a": 4.418, "b": 23.582, "c": 7.241}, "sites": [["Y", "4b", 0.25, 0.1684, 0], ["In", "4b", 0.25, 0.3759, 0.0702], ["Te", "4b", 0.25, 0.0679, 0.7297], ["Te", "4b", 0.25, 0.2709, 0.2661], ["Te", "4b", 0.25, 0.3966, 0.6966]], "relaxed_in": "r²SCAN+rVV10", "starting_structure": "a calculated one from the Alexandria database"}, "ground_state": {"method": "r²SCAN+rVV10", "program": "our DFT code", "energy_above_hull_meV_per_atom": 41, "magnetic_order": "none"}, "notes_on_the_results": {"notes": ["No conductivity was calculated, since the Boltzmann equation needs every phonon to be real.", "There are imaginary modes at 1 of the 6 wavevectors that were calculated. The lowest calculated mode is 9i cm⁻¹ at the zone-boundary point q = (0, 0, 1) ≡ (0, 1, 0). It has 65% of its kinetic energy on Te, 19% on In and 15% on Y, and moves the atoms mostly along c. So the crystal would probably distort at 0 K, unless zero-point motion prevents it. Heat can make such a structure stable, which harmonic phonons can't show."]}, "run_times": {"this_property": ["Our DFT code, r²SCAN+rVV10 single point (10 atoms, 96 k-points): 35 s on 4 vCPUs (AMD EPYC).", "Our DFT code, r²SCAN+rVV10 single point, 81 runs: from 12 s (10 atoms, 96 k-points) to 37 s (20 atoms, 48 k-points) on 16 vCPUs (AMD EPYC), summing to 34 min.", "Our DFT code, r²SCAN DFPT permittivity and Born charges with their ground state (10 atoms, 60 k-points, further k-points of its own for the field's response): 7.8 min on 4 vCPUs (Intel Xeon Platinum 8488C).", "phonopy, phonon spectrum and thermal properties from given force constants (10 atoms): 2 s on 4 vCPUs (AMD EPYC).", "phonopy, phonon density of states from given force constants (10 atoms): 2 s on 4 vCPUs (AMD EPYC).", "Together these used 9.6 vCPU-hours."]}}